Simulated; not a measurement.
{"formula": "PdCuAg2", "space_group": "Pmma", "property": "optical response and colour of a metal", "method": {"name": "r²SCAN", "program": "dft", "known_error": "In our tests on 21 metals, its reflectance near 633 nm missed the measured one by 4 percentage points in the median, but by 19 to 28 in copper, TiN and AuAl₂, and in an earlier test by 38 in VN."}, "notes": ["The spectrum is that of independent particles, without local fields or spin–orbit coupling. The free electrons' damping isn't calculated, but taken as 0.1 eV. The transitions between bands are smeared by 0.1 eV, and their lifetimes, which would smooth peaks and dips, are left out.", "A reflectance is a flat surface's at normal incidence, and the colour is that of its mirror reflection in daylight. They and ε are means over polarisations. The film is free-standing and has that mean ε, and the sunlight is AM1.5G. The sphere is far smaller than the wavelength, and a value for a range is a mean over photon energy.", "r²SCAN puts the filled d bands of Cu and Ag too high, so any transitions from them begin too low, in a true metal by some tenths of an eV.", "The lowest plasmon is taken as the first energy at which ε₁ rises through zero with an ε₂ under 2, or under 5 if that zero is sharp."], "values": {"unscreened_plasma_energy_of_free_electrons_eV": 6.84, "least_unscreened_plasma_energy_over_polarisations_eV": 6.57, "polarisation_of_plasmon_and_onset": "none, as they are those of the mean ε", "lowest_plasmon_eV": null, "interband_onset_eV": null, "reflectance_percent": {"450 nm": 56, "550 nm": 62, "633 nm": 64, "650 nm": 65}, "permittivity_at_633_nm": {"ε1": -9.3, "ε2": 14}, "interband_ε2": {"0.5 eV": 21, "0.75 eV": 11, "1 eV": 20, "1.25 eV": 22, "1.5 eV": 15, "2 eV": 13, "3 eV": 8.1, "5 eV": 4.2}, "plasmonic_quality_−ε1/ε2_at_633_nm": 0.66, "colour_CIELAB": {"L*": 83, "a*": 0, "b*": 5, "C*": 5}, "sunlight_absorbed_by_an_opaque_piece_percent": 30, "daylight_through_a_10_nm_film_percent": 32, "width_of_hyperbolic_range_eV": 0.0, "absorption_of_a_small_sphere_in_water_um2_per_um3": {"400 to 700 nm": 24, "700 to 1350 nm": 4.8}, "mean_interband_ε2_from_800_to_2500_nm": 18}, "structure": {"cell": {"a": 4.034, "b": 3.786, "c": 7.996}, "sites": [["Pd", "2e", 0.25, 0, 0.1131], ["Cu", "2f", 0.25, 0.5, 0.8897], ["Ag", "2e", 0.25, 0, 0.6396], ["Ag", "2f", 0.25, 0.5, 0.3652]], "relaxed_in": "r²SCAN", "starting_structure": "a calculated one from the Alexandria database"}, "ground_state": {"method": "r²SCAN", "program": "dft", "energy_above_hull_meV_per_atom": 58, "magnetic_order": "none"}, "notes_on_the_results": {"notes": ["The free electrons' plasma energy is 6.84 eV (6.7 along a, 7.2 along b and 6.6 along c). The mean ε₁ first rises through zero at 7.11 eV, but with an ε₂ of 2.7 that is too damped to count as a plasmon. With such a loss a zero counts only if its width is under a fifth of its energy, and this one's width is more than that energy. The mean ε has no plasmon up to 24 eV.", "Up to 8 eV, the mean ε₂ of the transitions between bands has a local peak of 26 at 1.2 eV. It is already over 1 at 0.3 eV, the lowest energy that is looked at, so no onset is given.", "At 633 nm, depending on the polarisation, it reflects 66% along a, 63% along b and 63% along c, a contrast of 3 points.", "The absorption of a small sphere of it in water has no strong, clear peak between 0.5 and 5 eV, but rises to 100 μm² per μm³ by 5 eV. The sphere's plasmon needs ε₁ near −3.5 and a small ε₂.", "From 6.95 eV to 7.44 eV, ε₁ is negative for one polarisation and positive for another. But to count as hyperbolic it has to be larger in size than ε₂ in both, and no such range is 0.05 eV wide. Within that stretch it comes nearest at 7.05 eV, where ε is −0.11 + 2.8i along a, −0.10 + 2.8i along b and 0.11 + 2.5i along c."]}, "run_times": {"this_property": ["r²SCAN single point with independent-particle optics (8 atoms, 504 k-points, 252-point k-mesh for the optics, 124 bands, k·p interpolation between the k-points): 1.7 min on 4 vCPUs (AMD EPYC)."]}}